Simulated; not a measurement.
{"formula": "MgNiSi2O6", "space_group": "C2/c", "property": "relaxed structure and formation energy", "method": {"name": "r²SCAN+U (U = 2.4 eV on Ni)", "program": "dft", "known_error": "On oxides and halides with a U in our tests, it missed measured formation enthalpies by 0.03 eV per atom and volumes by 1% on average. Its competing phases and elements may have used any of our builds. Put on one zero, their energies agreed within 0.13 meV per atom in nine of ten, but about one magnetic run in fifty ended in another state."}, "notes": ["A learned potential took the relaxation's first steps, and DFT finished it. No distortion of lower symmetry was looked for, except any that an order of spins or orbitals brings, so the crystal may be unstable against one.", "The hull is built from a list of measured and predicted phases of these elements, in the same method. Most of those were relaxed by a learned potential and then loosely by DFT, which in a few left the potential's cell as it was.", "The energies of the metals with a U, and of O₂, F₂ and Cl₂, each have a shift that is fitted to measured formation enthalpies.", "A label such as O1 counts that element's sites, in the structure's order.", "The formation energy is relative to hcp Mg, Ni's fitted energy, diamond Si and O₂'s fitted energy.", "Its gap is called direct or indirect in the zone of the magnetic cell, which is twice as large as the crystal's primitive cell and folds its bands.", "In our tests on oxides of divalent Mn or Ni, the gap in r²SCAN with a U was mostly too narrow, by up to 1.8 eV.", "r²SCAN+U can choose the wrong magnetic order, or give one to a crystal that really has none."], "caution": "Some of these results are doubtful; see the notes after them.", "values": {"formation_energy_eV_per_atom": -2.757, "energy_above_hull_meV_per_atom": 14, "band_gap_eV": 4.62, "gap_is_direct": false, "least_direct_gap_eV": 4.66, "density_g_per_cm3": 3.89, "volume_Å3_per_atom": 10.04, "magnetic_order": "antiferromagnetic", "kind_of_order_is_decided_in_this_method": true, "net_moment_μB_per_formula_unit": 0.0, "dimensions_of_bonding": 3, "is_polar": false, "nearest_neighbours_Å": {"Si–O": 1.59, "Mg–O": 2.0, "Ni–O": 2.04}, "neighbours": {"Mg": "6 O (2 at 2.00, 2 at 2.07 and 2 at 2.31 Å) [MgO₆ octahedron, uneven bonds, angles 83 to 98°]", "Ni": "6 O (4 at 2.04 and 2 at 2.14 Å) [NiO₆ octahedron, angles 80 to 97°]", "Si": "4 O at 1.59 to 1.68 Å [SiO₄ tetrahedron, angles 106 to 117°]", "O1": "1 Si at 1.62 Å, 2 Ni at 2.04 and 2.14 Å and 1 Mg at 2.07 Å", "O2": "1 Si at 1.59 Å, 1 Mg at 2.00 Å and 1 Ni at 2.04 Å", "O3": "2 Si at 1.67 and 1.68 Å (124° apart) and 1 Mg at 2.31 Å"}, "shortest_distances_of_other_pairs_Å": {"Mg–Ni": 2.92, "Si–Si": 2.95, "Ni–Ni": 2.99, "Mg–Si": 3.19, "Ni–Si": 3.23}, "lowest_mixture_of_other_formulas": [{"formula": "MgNiSiO4", "space_group": "Pnma", "share_of_atoms": 0.7, "formation_energy_eV_per_atom": -2.621, "structure_is_from": "OQMD"}, {"formula": "SiO2", "space_group": "P3_221", "share_of_atoms": 0.3, "formation_energy_eV_per_atom": -3.12, "structure_is_from": "the Materials Project"}], "energy_above_that_mixture_meV_per_atom": 14}, "structure": {"cell": {"a": 9.393, "b": 8.787, "c": 4.976, "beta": 102.12}, "sites": [["Mg", "4e", 0, 0.2687, 0.25], ["Ni", "4e", 0, 0.9057, 0.25], ["Si", "8f", 0.2007, 0.4097, 0.7891], ["O", "8f", 0.1227, 0.0919, 0.1412], ["O", "8f", 0.121, 0.2656, 0.6328], ["O", "8f", 0.1463, 0.4408, 1.0835]], "relaxed_in": "r²SCAN+U (U = 2.4 eV on Ni)", "before_relaxation": {"source": "a calculated one from the Materials Project", "space_group": "C2/c", "cell": {"a": 9.771, "b": 9.005, "c": 5.283, "beta": 108.8}, "sites": [["Mg", "4e", 0, 0.246, 0.25], ["Ni", "4e", 0, 0.9024, 0.25], ["Si", "8f", 0.2017, 0.411, 0.7471], ["O", "8f", 0.1204, 0.0891, 0.1481], ["O", "8f", 0.1233, 0.2556, 0.633], ["O", "8f", 0.1464, 0.4688, 0.9951]]}}, "notes_on_the_results": {"notes": ["The crystal's relaxation moved far from the starting structure.", "Through its 6 O, Mg shares edges with 3 Ni, and corners with 8 Si. Through its 6 O, Ni shares edges with 3 Mg and 2 Ni, and corners with 6 Si. Through its 4 O, Si shares corners with 4 Mg, 3 Ni and 2 Si (Si–O–Si 124°).", "Another structure of this formula, one from the Materials Project in space group Pbca, lies 2 meV per atom below the crystal, which counts as a tie, and its volume is about 3% larger.", "Occupations of the d shells' natural orbitals, out of 1 for each spin, with U = 2.4 eV on Ni: Ni, majority 1.00 × 5 and minority 1.00 × 3, 0.13 × 2."]}, "run_times": {"relaxation_and_ground_state": ["The learned potential PET-OMat, first guess at the structure, which DFT may not use (20 atoms): 8 s on 4 vCPUs (AMD EPYC).", "r²SCAN+U single point, 9 runs (20 atoms): from 8 s (48 k-points, light settings) to 72 s (216 k-points, spin-polarised) on 4 vCPUs, summing to 4.4 min.", "r²SCAN+U single point, 16 runs (spin-polarised): from 9 s (20 atoms, 120 k-points, light settings) to 27 s (40 atoms, 108 k-points) on 16 vCPUs (AMD EPYC), summing to 3.9 min.", "r²SCAN+U relaxation, 2 runs (20 atoms, spin-polarised): 16 s (48 k-points, 2 steps) and 29 s (45 k-points, 9 steps) on 4 vCPUs (AMD EPYC 9R45).", "r²SCAN+U single point with band energies, 2 runs (40 atoms, 108 k-points, spin-polarised): 4 s (bands at 32 k-points) and 4 s (bands at 67 k-points) on one H100 GPU.", "Together these used 83 vCPU-minutes and 8 s of an H100."]}}